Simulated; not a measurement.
{"formula": "La8GeAs3Te4", "space_group": "R-3m", "property": "orbital make-up of the electronic states", "method": {"name": "r²SCAN+rVV10, with Löwdin's projections of the states", "program": "our DFT code", "known_error": "In our tests on 61 crystals, our DFT code and VASP agreed within 0.05 eV on a centre and 1 point on a share nine times in ten, but another choice of orbitals often changes a share by 10 to 60% of itself, and typically moves a centre by 0.1 eV, or by 0.3 for an early metal's d and 0.7 for a metal's p."}, "notes": ["Our DFT code projects the states on free atoms' orbitals, made orthogonal by Löwdin's method, and our own script averages over energy, so counts and shares are approximate.", "A shell's centre is the mean energy of the middle 80% of its filled states, over all its element's atoms, and its marks are the means around their 10% and 90% points. Its count includes its share of the bonds, so a formally empty shell has one too.", "Energies are from the Fermi level, and states are counted down to −12 eV, or −17 for La 5d, Ge 4s, Ge 4p, As 4s, As 4p, Te 5s and Te 5p. A shell may have gaps between its marks, so its centre is a mean and needn't be a level. Weight in a distant band can pull a mark far out, and the centre too.", "Densities of states are of both spins, and are converged to about 5%, except beside narrow peaks and in dips. Those at the Fermi level are averaged over about 0.1 eV, so beside a steep edge they take in its tail.", "The rest of the states lies in shells that aren't named, such as most elements' outer s, or in no orbital, as between the atoms. Most metals' empty p shells aren't projected on, so their neighbours' counts and shares take in part of that weight.", "The d shell of La is wide enough to take in part of the neighbours' states, so its weight in the filled states and at the Fermi level can be too high.", "The f shell of La is empty in the free atom, so its count is mixed in from other states, and its weight in the filled states and at the Fermi level depends much on the projection.", "These states are calculated without spin–orbit coupling, which would split Te 5p."], "structure": {"cell": {"a": 8.89, "c": 22.24}, "sites": [["La", "6c", 0, 0, 0.2585], ["La", "18h", 0.1657, 0.8343, 0.075], ["Ge", "3a", 0, 0, 0], ["As", "9e", 0.5, 0, 0], ["Te", "3b", 0, 0, 0.5], ["Te", "9d", 0.5, 0, 0.5]], "relaxed_in": "r²SCAN+rVV10", "starting_structure": "a calculated one from the Alexandria database"}, "values": {"filled_shells": {"La 5d": {"electrons_per_atom": 2.0, "centre_eV": null, "lower_mark_eV": null, "upper_mark_eV": -0.6}, "La 4f": {"electrons_per_atom": 0.2, "centre_eV": -2.16, "lower_mark_eV": -5.0, "upper_mark_eV": -0.3}, "Ge 4s": {"electrons_per_atom": 1.3, "centre_eV": -7.73, "lower_mark_eV": -7.8, "upper_mark_eV": -7.3}, "Ge 4p": {"electrons_per_atom": 3.0, "centre_eV": -1.42, "lower_mark_eV": -2.2, "upper_mark_eV": -1.2}, "As 4s": {"electrons_per_atom": 1.5, "centre_eV": -10.53, "lower_mark_eV": -10.6, "upper_mark_eV": -10.5}, "As 4p": {"electrons_per_atom": 3.8, "centre_eV": -2.54, "lower_mark_eV": -3.4, "upper_mark_eV": -2.1}, "Te 5s": {"electrons_per_atom": 1.6, "centre_eV": -11.88, "lower_mark_eV": -12.0, "upper_mark_eV": -11.6}, "Te 5p": {"electrons_per_atom": 4.4, "centre_eV": -3.61, "lower_mark_eV": -4.4, "upper_mark_eV": -2.5}}, "states_at_the_fermi_level_per_eV_per_atom": 0.41, "mean_states_per_eV_per_atom_in_ranges_from_the_fermi_level": {"−1.5 to 0 eV": 0.32, "−0.3 to 0 eV": 0.33, "0 to 0.3 eV": 0.44, "0 to 1.5 eV": 0.83}, "shares_at_the_fermi_level_percent": {"La 5d": 76, "La 4f": 11, "Te 5p": 4, "As 4p": 3, "Ge 4p": 2, "the rest": 4}, "states_at_the_fermi_level_per_eV_per_atom_of_its_element": {"La 5d": 0.63, "La 4f": 0.088, "Ge 4s": 0.002, "Ge 4p": 0.12, "As 4s": 0.002, "As 4p": 0.062, "Te 5s": 0.002, "Te 5p": 0.07}}, "ground_state": {"method": "r²SCAN+rVV10", "program": "our DFT code", "energy_above_hull_meV_per_atom": 0, "magnetic_order": "none"}, "notes_on_the_results": {"notes": ["Part of La 5d lies far down, among the s bands, which pull its lower mark down to −8.1 eV, and can pull its centre too, which comes out at −2.82 eV, so neither is given as a value.", "Within 1.5 eV of the Fermi level the density of states, per eV and atom and averaged over about 0.1 eV, is highest (2.45) at the upper end of that range. Within 1.5 eV of the Fermi level it is lowest (0.035) at −0.95 eV."]}, "run_times": {"this_property": ["Our DFT code, r²SCAN+rVV10 single point with density of states (16 atoms, 5×5×5 k-mesh, 9×9×9 k-mesh for the density of states): 73 s on 16 vCPUs (AMD EPYC)."]}}